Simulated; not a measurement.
{"formula": "MnPd7Sb2", "space_group": "I4/mmm", "property": "electric field gradients and quadrupole couplings", "method": {"name": "r²SCAN", "program": "our DFT code", "known_error": "In our tests on 74 crystals, none a known magnet or with a U, 83 quadrupole couplings lay typically 10% from the measured ones, but small ones can be far off, and in four salts with nearly degenerate d orbitals Fe's Mössbauer splittings were mostly 1.6 to 3 times too large."}, "notes": ["The gradients are for atoms at rest. Vzz is the tensor's principal value of largest size. A coupling is the size of eQVzz/h, for the isotope's tabulated quadrupole moment Q (Stone, IAEA, INDC(NDS)-0833, 2021). A site's number counts its element's sites in the structure's order.", "Spin–orbit coupling is left out, which can move the gradients at and beside Sb. In our tests it moved some heavy elements' by next to nothing, and Bi's in Bi₂Se₃ by over half.", "The gradients are those of the magnetic state, whose order, uneven filling of the orbitals or slight distortion can give a site a gradient or an asymmetry that the structure's symmetry forbids. Where it makes a site's atoms differ, the largest is given. An NQR line leaves out the hyperfine field of that order, which would split it.", "The remaining notes are on the crystal's structure and ground state.", "r²SCAN can give a metal moments that are too large, or that the real one lacks, and can choose the wrong order."], "caution": "Some of these results are doubtful; see the notes after them.", "values": {"sites": {"Mn": {"Vzz_1e21_V_per_m2": -0.14, "asymmetry": 0.0, "isotope": "55Mn", "quadrupole_coupling_size_MHz": 1.15, "highest_NQR_line_MHz": 0.344}, "Pd1": {"Vzz_1e21_V_per_m2": -3.89, "asymmetry": 0.0, "isotope": "105Pd", "quadrupole_coupling_size_MHz": 62.1, "highest_NQR_line_MHz": 18.6}, "Pd2": {"Vzz_1e21_V_per_m2": 4.83, "asymmetry": 0.0, "isotope": "105Pd", "quadrupole_coupling_size_MHz": 77.0, "highest_NQR_line_MHz": 23.1}, "Pd3": {"Vzz_1e21_V_per_m2": 4.72, "asymmetry": 0.15, "isotope": "105Pd", "quadrupole_coupling_size_MHz": 75.3, "highest_NQR_line_MHz": 22.5}, "Sb": {"Vzz_1e21_V_per_m2": -7.94, "asymmetry": 0.0, "Vzz_axis": "along c", "isotope": "121Sb", "quadrupole_coupling_size_MHz": 104, "highest_NQR_line_MHz": 31.3}}}, "structure": {"cell": {"a": 4.001, "c": 21.828}, "sites": [["Mn", "2a", 0, 0, 0], ["Pd", "2b", 0, 0, 0.5], ["Pd", "4d", 0, 0.5, 0.25], ["Pd", "8g", 0, 0.5, 0.0878], ["Sb", "4e", 0, 0, 0.3331]], "relaxed_in": "r²SCAN", "starting_structure": "a calculated one from the Alexandria database"}, "ground_state": {"method": "r²SCAN", "program": "our DFT code", "energy_above_hull_meV_per_atom": 52, "magnetic_order": "ferromagnetic", "kind_of_order_is_decided_in_this_method": false}, "notes_on_the_results": {"notes": ["By Löwdin's projections, Sb's p orbital along the axis of Vzz holds 1.16 electrons, and the two across it 1.08 each on average. These counts move charge from anions to cations, so they compare only between sites with like neighbours, and to about 0.03 electron. In our tests an imbalance of under 0.2 electron followed the gradient poorly.", "The gradient at Pd1, Pd2 and Pd3 is what is left of large parts that cancel. In our repeats of gradients over 0.3 × 10²¹ V/m² that passed our other checks, our DFT code's and VASP's sizes differed by over a quarter at 3 of 36 sites of Pd and 12 of 55 of Pt.", "At Mn, Pd1, Pd2 and Pd3, a coarser mesh of k-points may change the gradient by up to a quarter, or by 0.04 × 10²¹ V/m² where it is small.", "The remaining notes are on the crystal's structure and ground state.", "The magnetic order is undecided, since the lowest states are too close to rank with confidence."]}, "run_times": {"this_property": ["Our DFT code, r²SCAN single point with electric field gradients, 2 runs (10 atoms, spin-polarised): 32 s (1,024 k-points) and 56 s (2,304 k-points) on 16 vCPUs (AMD EPYC).", "Our DFT code, r²SCAN single point (10 atoms, 576 k-points, spin-polarised): 23 s on 16 vCPUs (AMD EPYC).", "Together these used 30 vCPU-minutes."]}}